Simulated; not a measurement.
{"formula": "CaYPt4Si4", "space_group": "P4mm", "property": "surface energy and work function", "of": {"face": "(1 0 0)", "terminations": ["YPt2Si2, with CaPt2Si2 at 2.09 Å beneath it as cut", "CaPt2Si2, with YPt2Si2 at 2.09 Å beneath it as cut"]}, "method": {"name": "r²SCAN on a slab", "program": "dft", "known_error": "In our r²SCAN tests, work functions were 0.2 eV too low on average and up to 0.7 (37 faces of 16 crystals), and five elements' mean surface energies within 21% of measurement; compounds' are untested."}, "notes": ["The surface stress is rough: in our test on one face of a metal, it went from 0.8 to 1.9 N/m with the mesh and the thickness.", "The cut breaks 9.7 Pt–Si (2.42 to 2.47 Å), 7.3 Ca–Pt (3.20 to 3.27 Å), 7.3 Ca–Si (3.19 to 3.22 Å), 7.3 Y–Pt (3.17 to 3.28 Å), 7.3 Y–Si (3.18 to 3.21 Å) and 4.8 Pt–Pt (2.96 Å) bonds per nm², for the two new faces together.", "The slab's two sides differ, so its energy and stress are their means, and any pair of numbers is in the order of the terminations.", "The slab is bare and stoichiometric. A learned potential (PET-OMat) chose its cut and starting positions, from which r²SCAN relaxed it, with its middle held. A reconstruction may have been missed, and no other thickness was tried.", "The values leave out spin–orbit coupling."], "values": {"mean_surface_energy_J_per_m2": 1.29, "work_function_eV": [4.36, 4.14], "mean_tensile_surface_stress_averaged_over_directions_N_per_m": 2.3, "outer_atoms_move_out_from_slab_middle_A": [{"Y": -0.13, "Pt": {"least": -0.26, "greatest": 0.04}, "Si": {"least": 0.07, "greatest": 0.18}}, {"Ca": -0.02, "Pt": {"least": -0.31, "greatest": -0.01}, "Si": 0.06}]}, "structure": {"cell": {"a": 4.181, "c": 9.881}, "sites": [["Ca", "1a", 0, 0, 0], ["Y", "1b", 0.5, 0.5, 0.4903], ["Pt", "1a", 0, 0, 0.3749], ["Pt", "1b", 0.5, 0.5, 0.1241], ["Pt", "2c", 0.5, 0, 0.7456], ["Si", "1a", 0, 0, 0.6157], ["Si", "1b", 0.5, 0.5, 0.8793], ["Si", "2c", 0.5, 0, 0.2481]], "relaxed_in": "r²SCAN", "starting_structure": "a calculated one, made by putting other elements into a structure from the Materials Project or the Crystallography Open Database and relaxing it with the learned potential PET-OMat", "slab": {"atoms": 30, "thickness_A": 12.5, "surface_cell": {"a": 4.18, "b": 9.88, "gamma": 90.0}}}, "ground_state": {"method": "r²SCAN", "program": "dft", "energy_above_hull_meV_per_atom": 0, "magnetic_order": "none"}, "run_times": {"this_property": ["The learned potential PET-OMat, first guess at the structure, which DFT may not use (10 atoms): 10 s on 4 vCPUs (AMD EPYC).", "The learned potential PET-OMat, screening and relaxations of candidate slabs, 4 runs (at most 112 atoms): from 42 s (1 face) to 4.8 min (13 faces) on 16 vCPUs, summing to 7.3 min.", "r²SCAN relaxation in a fixed cell (30 atoms, 36 k-points, cell with vacuum, 6 steps): 6 s on one H100 GPU.", "r²SCAN relaxation in a fixed cell (20 atoms, 81 k-points, cell with vacuum, 4 steps): 34 s on 16 vCPUs (AMD EPYC).", "r²SCAN single point, 3 runs: from 16 s (10 atoms, 1,248 k-points) to 54 s (30 atoms, 78 k-points, cell with vacuum) on 16 vCPUs (AMD EPYC), summing to 92 s.", "r²SCAN single point, 2 runs: 37 s (10 atoms, 1,183 k-points) and 51 s (20 atoms, 169 k-points, cell with vacuum) on 4 vCPUs (Intel Xeon).", "r²SCAN relaxation in a fixed cell, 3 runs (cell with vacuum): from 62 s (40 atoms, 49 k-points, 4 steps) to 94 s (30 atoms, 36 k-points, 6 steps) on 16 vCPUs (Intel Xeon), summing to 4.0 min.", "r²SCAN single point, 4 runs: from 38 s (20 atoms, 700 k-points) to 81 s (30 atoms, 78 k-points, cell with vacuum) on 16 vCPUs (Intel Xeon), summing to 4.5 min.", "Together these used 4.9 vCPU-hours and 6 s of an H100.", "These runs were for 5 cuts of its faces together."]}}